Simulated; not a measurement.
{"formula": "LaFe2Co2B", "space_group": "Cmm2", "property": "band gap", "method": {"name": "HSE06, without phonons or spin–orbit coupling", "program": "dft", "known_error": "In our tests HSE06 closed several narrow gaps, of up to 0.3 eV, and an optical one of 0.75 eV. A zero can also be false where the real crystal has a lower symmetry."}, "notes": ["The remaining notes are on the crystal's structure and ground state.", "r²SCAN puts the magnetic metals Cr, Fe and Co too low in energy beside many of their compounds, so one that has been made can seem unstable, most of all where that element is among its competing phases.", "r²SCAN can give a metal moments that are too large, or that the real one lacks, and can choose the wrong order."], "structure": {"cell": {"a": 5.292, "b": 8.953, "c": 6.903}, "sites": [["La", "2a", 0, 0, 0], ["La", "2a", 0, 0, 0.4867], ["Fe", "4c", 0.25, 0.25, 0.7097], ["Fe", "4e", 0, 0.3356, 1.0073], ["Co", "2b", 0, 0.5, 0.2861], ["Co", "2b", 0, 0.5, 0.7097], ["Co", "4c", 0.25, 0.25, 0.2898], ["B", "4e", 0, 0.3342, 0.4942]], "relaxed_in": "r²SCAN", "starting_structure": "a guess, made by putting other elements into another crystal's structure, and relaxing or resizing it with learned potentials"}, "values": {"band_gap_eV": 0.0}, "ground_state": {"method": "r²SCAN", "program": "dft", "energy_above_hull_meV_per_atom": 175, "band_gap_eV": 0.0, "magnetic_order": "antiferromagnetic"}, "run_times": {"this_property": ["HSE06 single point with band energies (24 atoms, 42 k-points, bands at 13 k-points, spin-polarised): 5.1 min on 32 vCPUs (Intel Xeon).", "HSE06 single point (24 atoms, 42 k-points, spin-polarised): 8.7 min on 16 vCPUs (Intel Xeon).", "Together these used 5.0 vCPU-hours."]}}